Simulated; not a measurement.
{"series": "the dangling bond left at site 123 in a stack of SiO₂ on Si(110), and in stacks of the same bonding, by the channel's share of Ge", "what_changes": "the channel's share of Ge", "about": "These values are gathered from the members' own records, and the series may have further members that aren't given here. A pair of members is compared in the methods that have both. The methods disagree on it if two put it in opposite orders, each by more than any stated margin, and it's otherwise too close to tell if one is within that margin. Signs are counted likewise. A percentage is null where the mean size is within the margin. Agreement between methods doesn't show that they're right.", "quantities": [{"quantity": "the level +1/0, in eV over the valence edge that each member names", "methods_and_checks": ["Plane-wave PAW DFT, with waves that fade out about a cutoff of 510 eV and end at 561, the one k-point (¼, ¼, ¼) and 0.01 eV of Gaussian smearing. The meta-GGA r²SCAN and the screened hybrid HSE06 each relaxed all the atoms, at a fixed lattice. Each cell is a periodic stack of 200 to 350 atoms or so, and a charge's images are corrected for in a model of layered dielectrics. Each charge has the lowest form that a search found near that site with the charge kept at the defect. Where a level lies outside the stack's gap, one of its charges is only metastable, and may lie several eV over a form that gives its carrier to the bands. A layer's band edges are calculated apart, in the same functional on a k-mesh, and lined up by the potential at its inner atoms. They are the bulk material's, and lack a thin layer's confinement, though a monolayer's are those of the lone sheet. A crystal's have r²SCAN's shift from spin–orbit coupling, which nothing else has, and a glass's lie in the tails of its bands. Against 10 measured levels of dangling bonds at Si and SiC under SiO₂, HSE06 was 0.58 eV off on average (28% of the gap). That failed our check, as it did no better between like cases than predicting no change. On Si its +1/0 levels were on average 0.31 eV too low (28%), and its 0/−1 levels 0.13 eV too high (12%). On SiC those of a C adatom over a second-layer C, which may not be the measured centre, were 2.01 eV too high (62%). Against 46 measured levels of main-group defects in bulk crystals, placed in the middle of such stacks' channels, HSE06 gave a value for 43, and was 0.13 eV off on average (7% of the gap). That missed our marks, but beat predicting no change between like cases. Against 24 measured levels of transition metals placed likewise, HSE06 was 0.18 eV off on average (13% of the gap). That passed our check. Against 9 measured levels in insulators, which are less surely assigned, HSE06 gave a value for 7, and was 0.54 eV off on average (8% of the insulator's calculated gap), mostly too low. That missed our marks, but beat predicting no change between like cases. Against 36 measured valence offsets at insulators, HSE06 was 0.73 eV off on average (36% of their size), mostly too low. That missed our marks, but beat predicting no change between like cases. HSE06's isotropic hyperfine couplings were a median of 22% from 9 measured ones. That missed our marks, but beat predicting no change between like cases."], "members": [{"member": "0%: a dangling bond on Si, backed by two O and one Si, 1.4 Å into the amorphous SiO₂ from interface 1, Si(110) under SiO₂ (at H123), from the valence edge of Si", "HSE06": 0.62, "HISS": 0.77, "TASK": 0.24, "r²SCAN": 0.29}, {"member": "25%: a dangling bond on Si, backed by two O and one Si, 1.4 Å into the amorphous SiO₂ from interface 1, strained Si₀.₇₅Ge₀.₂₅(110) under SiO₂ (at H123), from the valence edge of Si₀.₇₅Ge₀.₂₅", "HSE06": 0.35, "HISS": 0.49, "TASK": -0.01, "r²SCAN": 0.05}], "agreement": {"margin": 0.05, "HISS against HSE06": {"on_each_member's_sign": {"agree": 2, "disagree": 0}, "on_each_pair's_order": {"agree": 1, "disagree": 0}, "mean_difference": 0.145, "mean_absolute_difference_as_percent_of_the_mean_size": 29.9, "mean_absolute_difference_in_changes_between_members_as_percent_of_their_mean_size": 3.7}, "TASK against HSE06": {"on_each_member's_sign": {"agree": 1, "disagree": 0, "too_close_to_tell": 1}, "on_each_pair's_order": {"agree": 1, "disagree": 0}, "mean_difference": -0.37, "mean_absolute_difference_as_percent_of_the_mean_size": 76.3, "mean_absolute_difference_in_changes_between_members_as_percent_of_their_mean_size": 7.4}, "r²SCAN against HSE06": {"on_each_member's_sign": {"agree": 1, "disagree": 0, "too_close_to_tell": 1}, "on_each_pair's_order": {"agree": 1, "disagree": 0}, "mean_difference": -0.315, "mean_absolute_difference_as_percent_of_the_mean_size": 64.9, "mean_absolute_difference_in_changes_between_members_as_percent_of_their_mean_size": 11.1}}}, {"quantity": "the level 0/−1, in eV over the valence edge that each member names", "methods_and_checks": ["Plane-wave PAW DFT, with waves that fade out about a cutoff of 510 eV and end at 561, the one k-point (¼, ¼, ¼) and 0.01 eV of Gaussian smearing. The meta-GGA r²SCAN and the screened hybrid HSE06 each relaxed all the atoms, at a fixed lattice. Each cell is a periodic stack of 200 to 350 atoms or so, and a charge's images are corrected for in a model of layered dielectrics. Each charge has the lowest form that a search found near that site with the charge kept at the defect. Where a level lies outside the stack's gap, one of its charges is only metastable, and may lie several eV over a form that gives its carrier to the bands. A layer's band edges are calculated apart, in the same functional on a k-mesh, and lined up by the potential at its inner atoms. They are the bulk material's, and lack a thin layer's confinement, though a monolayer's are those of the lone sheet. A crystal's have r²SCAN's shift from spin–orbit coupling, which nothing else has, and a glass's lie in the tails of its bands. Against 10 measured levels of dangling bonds at Si and SiC under SiO₂, HSE06 was 0.58 eV off on average (28% of the gap). That failed our check, as it did no better between like cases than predicting no change. On Si its +1/0 levels were on average 0.31 eV too low (28%), and its 0/−1 levels 0.13 eV too high (12%). On SiC those of a C adatom over a second-layer C, which may not be the measured centre, were 2.01 eV too high (62%). Against 46 measured levels of main-group defects in bulk crystals, placed in the middle of such stacks' channels, HSE06 gave a value for 43, and was 0.13 eV off on average (7% of the gap). That missed our marks, but beat predicting no change between like cases. Against 24 measured levels of transition metals placed likewise, HSE06 was 0.18 eV off on average (13% of the gap). That passed our check. Against 9 measured levels in insulators, which are less surely assigned, HSE06 gave a value for 7, and was 0.54 eV off on average (8% of the insulator's calculated gap), mostly too low. That missed our marks, but beat predicting no change between like cases. Against 36 measured valence offsets at insulators, HSE06 was 0.73 eV off on average (36% of their size), mostly too low. That missed our marks, but beat predicting no change between like cases. HSE06's isotropic hyperfine couplings were a median of 22% from 9 measured ones. That missed our marks, but beat predicting no change between like cases."], "members": [{"member": "0%: a dangling bond on Si, backed by two O and one Si, 1.4 Å into the amorphous SiO₂ from interface 1, Si(110) under SiO₂ (at H123), from the valence edge of Si", "HSE06": 1.54, "HISS": 1.91, "TASK": 1.44, "r²SCAN": 1.25}, {"member": "25%: a dangling bond on Si, backed by two O and one Si, 1.4 Å into the amorphous SiO₂ from interface 1, strained Si₀.₇₅Ge₀.₂₅(110) under SiO₂ (at H123), from the valence edge of Si₀.₇₅Ge₀.₂₅", "HSE06": 1.23, "HISS": 1.6, "TASK": 1.16, "r²SCAN": 0.96}], "agreement": {"margin": 0.05, "HISS against HSE06": {"on_each_member's_sign": {"agree": 2, "disagree": 0}, "on_each_pair's_order": {"agree": 1, "disagree": 0}, "mean_difference": 0.37, "mean_absolute_difference_as_percent_of_the_mean_size": 26.7, "mean_absolute_difference_in_changes_between_members_as_percent_of_their_mean_size": 0.0}, "TASK against HSE06": {"on_each_member's_sign": {"agree": 2, "disagree": 0}, "on_each_pair's_order": {"agree": 1, "disagree": 0}, "mean_difference": -0.085, "mean_absolute_difference_as_percent_of_the_mean_size": 6.1, "mean_absolute_difference_in_changes_between_members_as_percent_of_their_mean_size": 9.7}, "r²SCAN against HSE06": {"on_each_member's_sign": {"agree": 2, "disagree": 0}, "on_each_pair's_order": {"agree": 1, "disagree": 0}, "mean_difference": -0.28, "mean_absolute_difference_as_percent_of_the_mean_size": 20.2, "mean_absolute_difference_in_changes_between_members_as_percent_of_their_mean_size": 6.5}}}, {"quantity": "the formation energy of charge +1, in eV, from the site with its H, with atoms exchanged with their elements and the Fermi level at the valence edge that each member names", "methods_and_checks": ["Plane-wave PAW DFT, with waves that fade out about a cutoff of 510 eV and end at 561, the one k-point (¼, ¼, ¼) and 0.01 eV of Gaussian smearing. The meta-GGA r²SCAN and the screened hybrid HSE06 each relaxed all the atoms, at a fixed lattice. Each cell is a periodic stack of 200 to 350 atoms or so, and a charge's images are corrected for in a model of layered dielectrics. Each charge has the lowest form that a search found near that site with the charge kept at the defect. Where a level lies outside the stack's gap, one of its charges is only metastable, and may lie several eV over a form that gives its carrier to the bands. A layer's band edges are calculated apart, in the same functional on a k-mesh, and lined up by the potential at its inner atoms. They are the bulk material's, and lack a thin layer's confinement, though a monolayer's are those of the lone sheet. A crystal's have r²SCAN's shift from spin–orbit coupling, which nothing else has, and a glass's lie in the tails of its bands. Against 10 measured levels of dangling bonds at Si and SiC under SiO₂, HSE06 was 0.58 eV off on average (28% of the gap). That failed our check, as it did no better between like cases than predicting no change. On Si its +1/0 levels were on average 0.31 eV too low (28%), and its 0/−1 levels 0.13 eV too high (12%). On SiC those of a C adatom over a second-layer C, which may not be the measured centre, were 2.01 eV too high (62%). Against 46 measured levels of main-group defects in bulk crystals, placed in the middle of such stacks' channels, HSE06 gave a value for 43, and was 0.13 eV off on average (7% of the gap). That missed our marks, but beat predicting no change between like cases. Against 24 measured levels of transition metals placed likewise, HSE06 was 0.18 eV off on average (13% of the gap). That passed our check. Against 9 measured levels in insulators, which are less surely assigned, HSE06 gave a value for 7, and was 0.54 eV off on average (8% of the insulator's calculated gap), mostly too low. That missed our marks, but beat predicting no change between like cases. Against 36 measured valence offsets at insulators, HSE06 was 0.73 eV off on average (36% of their size), mostly too low. That missed our marks, but beat predicting no change between like cases. HSE06's isotropic hyperfine couplings were a median of 22% from 9 measured ones. That missed our marks, but beat predicting no change between like cases."], "members": [{"member": "0%: a dangling bond on Si, backed by two O and one Si, 1.4 Å into the amorphous SiO₂ from interface 1, Si(110) under SiO₂ (at H123), from the valence edge of Si", "HSE06": 0.93, "HISS": 0.86, "r²SCAN": 1.21}, {"member": "25%: a dangling bond on Si, backed by two O and one Si, 1.4 Å into the amorphous SiO₂ from interface 1, strained Si₀.₇₅Ge₀.₂₅(110) under SiO₂ (at H123), from the valence edge of Si₀.₇₅Ge₀.₂₅", "HSE06": 1.18, "HISS": 1.13, "r²SCAN": 1.44}], "agreement": {"margin": 0.05, "all methods": {"on_each_member's_sign": {"agree": 2, "disagree": 0}, "on_each_pair's_order": {"agree": 1, "disagree": 0}}, "HISS against HSE06": {"on_each_member's_sign": {"agree": 2, "disagree": 0}, "on_each_pair's_order": {"agree": 1, "disagree": 0}, "mean_difference": -0.06, "mean_absolute_difference_as_percent_of_the_mean_size": 5.7, "mean_absolute_difference_in_changes_between_members_as_percent_of_their_mean_size": 8.0}, "r²SCAN against HSE06": {"on_each_member's_sign": {"agree": 2, "disagree": 0}, "on_each_pair's_order": {"agree": 1, "disagree": 0}, "mean_difference": 0.27, "mean_absolute_difference_as_percent_of_the_mean_size": 25.6, "mean_absolute_difference_in_changes_between_members_as_percent_of_their_mean_size": 8.0}}}, {"quantity": "the formation energy of charge 0, in eV, from the site with its H, with atoms exchanged with their elements", "methods_and_checks": ["Plane-wave PAW DFT, with waves that fade out about a cutoff of 510 eV and end at 561, the one k-point (¼, ¼, ¼) and 0.01 eV of Gaussian smearing. The meta-GGA r²SCAN and the screened hybrid HSE06 each relaxed all the atoms, at a fixed lattice. Each cell is a periodic stack of 200 to 350 atoms or so, and a charge's images are corrected for in a model of layered dielectrics. Each charge has the lowest form that a search found near that site with the charge kept at the defect. Where a level lies outside the stack's gap, one of its charges is only metastable, and may lie several eV over a form that gives its carrier to the bands. A layer's band edges are calculated apart, in the same functional on a k-mesh, and lined up by the potential at its inner atoms. They are the bulk material's, and lack a thin layer's confinement, though a monolayer's are those of the lone sheet. A crystal's have r²SCAN's shift from spin–orbit coupling, which nothing else has, and a glass's lie in the tails of its bands. Against 10 measured levels of dangling bonds at Si and SiC under SiO₂, HSE06 was 0.58 eV off on average (28% of the gap). That failed our check, as it did no better between like cases than predicting no change. On Si its +1/0 levels were on average 0.31 eV too low (28%), and its 0/−1 levels 0.13 eV too high (12%). On SiC those of a C adatom over a second-layer C, which may not be the measured centre, were 2.01 eV too high (62%). Against 46 measured levels of main-group defects in bulk crystals, placed in the middle of such stacks' channels, HSE06 gave a value for 43, and was 0.13 eV off on average (7% of the gap). That missed our marks, but beat predicting no change between like cases. Against 24 measured levels of transition metals placed likewise, HSE06 was 0.18 eV off on average (13% of the gap). That passed our check. Against 9 measured levels in insulators, which are less surely assigned, HSE06 gave a value for 7, and was 0.54 eV off on average (8% of the insulator's calculated gap), mostly too low. That missed our marks, but beat predicting no change between like cases. Against 36 measured valence offsets at insulators, HSE06 was 0.73 eV off on average (36% of their size), mostly too low. That missed our marks, but beat predicting no change between like cases. HSE06's isotropic hyperfine couplings were a median of 22% from 9 measured ones. That missed our marks, but beat predicting no change between like cases."], "members": [{"member": "0%: a dangling bond on Si, backed by two O and one Si, 1.4 Å into the amorphous SiO₂ from interface 1, Si(110) under SiO₂ (at H123), from the valence edge of Si", "HSE06": 1.54, "HISS": 1.63, "r²SCAN": 1.5}, {"member": "25%: a dangling bond on Si, backed by two O and one Si, 1.4 Å into the amorphous SiO₂ from interface 1, strained Si₀.₇₅Ge₀.₂₅(110) under SiO₂ (at H123), from the valence edge of Si₀.₇₅Ge₀.₂₅", "HSE06": 1.53, "HISS": 1.62, "r²SCAN": 1.48}], "agreement": {"margin": 0.05, "all methods": {"on_each_member's_sign": {"agree": 2, "disagree": 0}, "on_each_pair's_order": {"agree": 0, "disagree": 0, "too_close_to_tell": 1}}, "HISS against HSE06": {"on_each_member's_sign": {"agree": 2, "disagree": 0}, "on_each_pair's_order": {"agree": 0, "disagree": 0, "too_close_to_tell": 1}, "mean_difference": 0.09, "mean_absolute_difference_as_percent_of_the_mean_size": 5.9, "mean_absolute_difference_in_changes_between_members_as_percent_of_their_mean_size": null}, "r²SCAN against HSE06": {"on_each_member's_sign": {"agree": 2, "disagree": 0}, "on_each_pair's_order": {"agree": 0, "disagree": 0, "too_close_to_tell": 1}, "mean_difference": -0.045, "mean_absolute_difference_as_percent_of_the_mean_size": 2.9, "mean_absolute_difference_in_changes_between_members_as_percent_of_their_mean_size": null}}}, {"quantity": "the formation energy of charge −1, in eV, from the site with its H, with atoms exchanged with their elements and the Fermi level at the valence edge that each member names", "methods_and_checks": ["Plane-wave PAW DFT, with waves that fade out about a cutoff of 510 eV and end at 561, the one k-point (¼, ¼, ¼) and 0.01 eV of Gaussian smearing. The meta-GGA r²SCAN and the screened hybrid HSE06 each relaxed all the atoms, at a fixed lattice. Each cell is a periodic stack of 200 to 350 atoms or so, and a charge's images are corrected for in a model of layered dielectrics. Each charge has the lowest form that a search found near that site with the charge kept at the defect. Where a level lies outside the stack's gap, one of its charges is only metastable, and may lie several eV over a form that gives its carrier to the bands. A layer's band edges are calculated apart, in the same functional on a k-mesh, and lined up by the potential at its inner atoms. They are the bulk material's, and lack a thin layer's confinement, though a monolayer's are those of the lone sheet. A crystal's have r²SCAN's shift from spin–orbit coupling, which nothing else has, and a glass's lie in the tails of its bands. Against 10 measured levels of dangling bonds at Si and SiC under SiO₂, HSE06 was 0.58 eV off on average (28% of the gap). That failed our check, as it did no better between like cases than predicting no change. On Si its +1/0 levels were on average 0.31 eV too low (28%), and its 0/−1 levels 0.13 eV too high (12%). On SiC those of a C adatom over a second-layer C, which may not be the measured centre, were 2.01 eV too high (62%). Against 46 measured levels of main-group defects in bulk crystals, placed in the middle of such stacks' channels, HSE06 gave a value for 43, and was 0.13 eV off on average (7% of the gap). That missed our marks, but beat predicting no change between like cases. Against 24 measured levels of transition metals placed likewise, HSE06 was 0.18 eV off on average (13% of the gap). That passed our check. Against 9 measured levels in insulators, which are less surely assigned, HSE06 gave a value for 7, and was 0.54 eV off on average (8% of the insulator's calculated gap), mostly too low. That missed our marks, but beat predicting no change between like cases. Against 36 measured valence offsets at insulators, HSE06 was 0.73 eV off on average (36% of their size), mostly too low. That missed our marks, but beat predicting no change between like cases. HSE06's isotropic hyperfine couplings were a median of 22% from 9 measured ones. That missed our marks, but beat predicting no change between like cases."], "members": [{"member": "0%: a dangling bond on Si, backed by two O and one Si, 1.4 Å into the amorphous SiO₂ from interface 1, Si(110) under SiO₂ (at H123), from the valence edge of Si", "HSE06": 3.08, "HISS": 3.55, "r²SCAN": 2.75}, {"member": "25%: a dangling bond on Si, backed by two O and one Si, 1.4 Å into the amorphous SiO₂ from interface 1, strained Si₀.₇₅Ge₀.₂₅(110) under SiO₂ (at H123), from the valence edge of Si₀.₇₅Ge₀.₂₅", "HSE06": 2.76, "HISS": 3.21, "r²SCAN": 2.45}], "agreement": {"margin": 0.05, "all methods": {"on_each_member's_sign": {"agree": 2, "disagree": 0}, "on_each_pair's_order": {"agree": 1, "disagree": 0}}, "HISS against HSE06": {"on_each_member's_sign": {"agree": 2, "disagree": 0}, "on_each_pair's_order": {"agree": 1, "disagree": 0}, "mean_difference": 0.46, "mean_absolute_difference_as_percent_of_the_mean_size": 15.8, "mean_absolute_difference_in_changes_between_members_as_percent_of_their_mean_size": 6.2}, "r²SCAN against HSE06": {"on_each_member's_sign": {"agree": 2, "disagree": 0}, "on_each_pair's_order": {"agree": 1, "disagree": 0}, "mean_difference": -0.32, "mean_absolute_difference_as_percent_of_the_mean_size": 11.0, "mean_absolute_difference_in_changes_between_members_as_percent_of_their_mean_size": 6.3}}}]}